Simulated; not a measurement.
{"formula": "AgZn2Ga8", "space_group": "C2/m", "property": "optical response and colour of a metal", "method": {"name": "r²SCAN", "program": "dft", "known_error": "In our tests on 21 metals, its reflectance near 633 nm missed the measured one by 4 percentage points in the median, but by 19 to 28 in copper, TiN and AuAl₂, and in an earlier test by 38 in VN."}, "notes": ["The spectrum is that of independent particles, without local fields or spin–orbit coupling. The free electrons' damping isn't calculated, but taken as 0.1 eV. The transitions between bands are smeared by 0.1 eV, and their lifetimes, which would smooth peaks and dips, are left out.", "A reflectance is a flat surface's at normal incidence, and the colour is that of its mirror reflection in daylight. They and ε are means over polarisations. The film is free-standing and has that mean ε, and the sunlight is AM1.5G. The sphere is far smaller than the wavelength, and a value for a range is a mean over photon energy.", "The lowest plasmon is taken as the first energy at which ε₁ rises through zero with an ε₂ under 2, or under 5 if that zero is sharp. The strongest peak of energy loss can lie far higher. Over 8 eV ε₁ often grazes zero, so the plasmon can be many eV wide, and another zero could have counted. Its energy hasn't been tested against measurement."], "structure": {"cell": {"a": 10.75, "b": 8.263, "c": 4.701, "beta": 101.32}, "sites": [["Ag", "2a", 0, 0, 0], ["Zn", "4i", 0.1274, 0, 0.5646], ["Ga", "4i", 0.2501, 0, 0.1431], ["Ga", "4i", 0.3734, 0, 0.7066], ["Ga", "8j", 0.0662, 0.2882, 0.7776]], "relaxed_in": "r²SCAN", "starting_structure": "a calculated one from the Alexandria database"}, "values": {"unscreened_plasma_energy_of_free_electrons_eV": 6.02, "least_unscreened_plasma_energy_over_polarisations_eV": 4.96, "polarisation_of_plasmon_and_onset": "in the direction in which the crystal conducts best", "lowest_plasmon_eV": 13.21, "interband_onset_eV": null, "reflectance_percent": {"450 nm": 76, "550 nm": 75, "633 nm": 76, "650 nm": 76}, "permittivity_at_633_nm": {"ε1": -24, "ε2": 32}, "interband_ε2": {"0.5 eV": 129, "0.75 eV": 102, "1 eV": 72, "1.25 eV": 58, "1.5 eV": 43, "2 eV": 31, "3 eV": 14, "5 eV": 3.0}, "plasmonic_quality_−ε1/ε2_at_633_nm": 0.74, "colour_CIELAB": {"L*": 90, "a*": 1, "b*": -1, "C*": 1}, "sunlight_absorbed_by_an_opaque_piece_percent": 23, "daylight_through_a_10_nm_film_percent": 12, "width_of_hyperbolic_range_eV": 0.0, "absorption_of_a_small_sphere_in_water_um2_per_um3": {"400 to 700 nm": 6.8, "700 to 1350 nm": 2.4}, "mean_interband_ε2_from_800_to_2500_nm": 77}, "ground_state": {"method": "r²SCAN", "program": "dft", "energy_above_hull_meV_per_atom": 109, "magnetic_order": "none"}, "notes_on_the_results": {"notes": ["The free electrons' plasma energy is 6.02 eV (7.4 at 29° from c, 5.5 along b and 5.0 at 18° from a). The plasmon is given for light polarised in the direction in which the crystal conducts best. With the transitions between bands, the lowest plasmon lies at 13.21 eV, where that polarisation's ε₁ rises through zero and ε₂, with the free electrons' part, is 0.34.", "For light polarised in the direction in which the crystal conducts best, the ε₂ of the transitions between bands is already over 1 at 0.3 eV, the lowest energy that is looked at, so no onset is given. A clear window, in which it stays under 1 just above the plasmon, is looked for only where the plasmon lies under 5 eV.", "At 633 nm, by axis, ε is −44 + 24i nearly perpendicular to the ab plane, −17 + 35i along b and −11 + 39i at 8° from a. Depending on the polarisation, the reflectance runs from 69 to 87%, a contrast of 18 points.", "The absorption of a small sphere of it in water has no strong, clear peak between 0.5 and 5 eV, but rises to 76 μm² per μm³ by 5 eV. The sphere's plasmon needs ε₁ near −3.5 and a small ε₂."]}, "run_times": {"this_property": ["r²SCAN single point with independent-particle optics (11 atoms, 320 k-points, 80-point k-mesh for the optics, 135 bands, k·p interpolation between the k-points): 55 s on 16 vCPUs (Intel Xeon)."]}}